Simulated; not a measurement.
{"formula": "Sr2NiSn2", "space_group": "C2/m", "property": "Mössbauer parameters", "of": {"nucleus": "119Sn"}, "method": {"name": "r²SCAN", "program": "dft", "known_error": "In our tests its isomer shifts missed 27 measured ones by 0.12 mm/s on average, and its splittings were typically a quarter off, and too large for tin(II)."}, "notes": ["The parameters are for atoms at rest. Velocities are for the γ ray of 23.87 keV. The splitting has the sign of eQVzz, for the excited level's tabulated quadrupole moment Q of −132 mb (Stone, IAEA, INDC(NDS)-0833, 2021). A site's number counts its element's sites in the structure's order.", "The isomer shift is against CaSnO₃ or SnO₂, from the density at the nucleus by a straight line that is fitted to the measured shifts of 27 sites. How well it ranks similar crystals hasn't been tested.", "Spin–orbit coupling is left out, which can move the gradients at and beside Sn. In our tests it moved some heavy elements' by next to nothing, and Bi's in Bi₂Se₃ by over half."], "structure": {"cell": {"a": 11.895, "b": 4.64, "c": 11.519, "beta": 118.14}, "sites": [["Sr", "4i", 0.0038, 0, 0.1639], ["Sr", "4i", 0.1883, 0, 0.6102], ["Ni", "4i", 0.2858, 0, 0.1514], ["Sn", "4i", 0.3189, 0, 0.9382], ["Sn", "4i", 0.4934, 0, 0.628]], "relaxed_in": "r²SCAN", "starting_structure": "a calculated one from the Alexandria database"}, "values": {"sites": {"Sn1": {"isomer_shift_mm_per_s": 1.98, "quadrupole_splitting_mm_per_s": -1.32, "Vzz_1e21_V_per_m2": 15.5, "asymmetry": 0.41, "Vzz_axis": "along a"}, "Sn2": {"isomer_shift_mm_per_s": 1.96, "quadrupole_splitting_mm_per_s": -1.26, "Vzz_1e21_V_per_m2": 15.2, "asymmetry": 0.03, "Vzz_axis": "along c"}}, "mean_isomer_shift_mm_per_s": 1.97}, "ground_state": {"method": "r²SCAN", "program": "dft", "energy_above_hull_meV_per_atom": 85, "magnetic_order": "none"}, "notes_on_the_results": {"notes": ["By Löwdin's projections, Sn1's valence shell holds 1.41 s and 2.96 p electrons, of which the p orbital along the axis of Vzz holds 0.88 electrons, and the two across it 1.04 each on average; Sn2's valence shell holds 1.33 s and 3.09 p electrons, of which the p orbital along the axis of Vzz holds 0.86 electrons, and the two across it 1.11 each on average. These counts move charge from anions to cations, so they compare only between sites with like neighbours, and to about 0.03 electron. In our tests such counts followed large changes of a gradient, but not always those of about 10%. In a few test crystals an s electron was worth about +3.6 mm/s of shift, and a p electron −0.4."]}, "run_times": {"this_property": ["r²SCAN single point with electric field gradients, 2 runs (10 atoms): 29 s (800 k-points) and 47 s (1,512 k-points) on 16 vCPUs (AMD EPYC).", "r²SCAN single point (10 atoms, 384 k-points): 21 s on 16 vCPUs (AMD EPYC).", "Together these used 26 vCPU-minutes."]}}